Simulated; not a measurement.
{"formula": "Mo3S4", "space_group": "P-1", "property": "vacancy", "of": {"defect": "Mo vacancy", "site": ["Mo", "2i", 0.2876, 0.5017, 0.0057], "charge": 0}, "method": {"name": "r²SCAN supercell, relaxed in a fixed cell", "program": "dft", "known_error": "In 25 pure metals the vacancy's energy was 0.3 eV from the measured one on average and up to 1.1 eV off; no alloy or metallic compound was checked, and of magnetic compounds only two oxides, whose O vacancies were 0.3 and 0.9 eV too high."}, "notes": ["It is in an antiferromagnetic supercell of 56 atoms that repeats every 10.3 Å.", "An element's sites are numbered in the order in which the structure lists them.", "The remaining notes are on the crystal's structure and ground state.", "The measured crystal that matches it was made under high pressure, and may be only metastable at normal pressure.", "A real form can lie above another if it is made at high pressure or temperature. DFT can also misrank two forms, as r²SCAN puts rutile above anatase, and hcp Co above bcc."], "caution": "The crystal's structure or ground state is in some doubt; see the notes after the results.", "values": {"formation_energy_with_its_atom_put_in_its_element_eV": -0.04, "the_same_with_no_atom_moved_eV": 0.38, "element_as": "bcc Mo (space group Im-3m)", "change_of_net_moment_muB": 1.3}, "structure": {"cell": {"a": 6.394, "b": 6.653, "c": 6.833, "alpha": 104.18, "beta": 117.53, "gamma": 103.95}, "sites": [["Mo", "2i", 0.0155, 0.0136, 0.3074], ["Mo", "2i", 0.2876, 0.5017, 0.0057], ["Mo", "2i", 0.4428, 0.9815, 0.6766], ["S", "2i", 0.0115, 0.705, 0.4301], ["S", "2i", 0.0579, 0.7689, 0.9769], ["S", "2i", 0.4475, 0.2143, 0.0324], ["S", "2i", 0.4622, 0.2788, 0.5464]], "relaxed_in": "r²SCAN", "starting_structure": "a measured one from the Crystallography Open Database"}, "ground_state": {"method": "r²SCAN", "program": "dft", "energy_above_hull_meV_per_atom": 74, "magnetic_order": "antiferromagnetic"}, "notes_on_the_results": {"notes": ["Of the sites that DFT relaxed, the cheapest is Mo2. Since its energy is below zero, the perfect crystal would give up some Mo to the element.", "Relaxing moves the nearest atoms: 6 S by between 0.05 Å inwards and 0.12 Å outwards; 1 Mo by 0.18 Å outwards.", "A learned potential (PET-OMat) gave DFT its first guess, and found no other low minimum by pushing the atoms around this vacancy. Further sites were relaxed only with that potential, which puts Mo3 and Mo1 higher, though it can misrank them.", "The remaining notes are on the crystal's structure and ground state.", "Another structure of this formula, a measured one (COD 1539033) in space group R-3, lies 23 meV per atom below the crystal.", "DFT often gives a metal weak moments that the real one lacks, so this one's may not be real."]}, "run_times": {"this_property": ["The learned potential PET-OMat, relaxations of a supercell with a vacancy (55 atoms, 3 defect positions): 47 s on 16 vCPUs (AMD EPYC).", "r²SCAN relaxation in a fixed cell, 2 runs (3×3×3 k-mesh, spin-polarised, 6 steps): 3.2 min (55 atoms) and 3.4 min (56 atoms) on 16 vCPUs (AMD EPYC).", "r²SCAN single point, 3 runs (spin-polarised): from 16 s (28 atoms, 54 k-points) to 1.8 min (55 atoms, 3×3×3 k-mesh) on 16 vCPUs (AMD EPYC), summing to 3.7 min.", "r²SCAN single point (55 atoms, 180 k-points, spin-polarised): 5.7 min on 32 vCPUs (AMD EPYC).", "Together these used 6.0 vCPU-hours.", "Its runs, timed or not, include those on the perfect crystal, but not any shared ones behind its element's energy."]}}